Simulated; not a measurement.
{"formula": "Tl4La3CeS8", "space_group": "R-3m", "property": "relaxed structure and formation energy", "method": {"name": "r²SCAN+rVV10", "program": "our DFT code"}, "notes": ["A learned potential took the relaxation's first steps, and DFT finished it. No distortion of lower symmetry was looked for, except any that an order of spins or orbitals brings, so the crystal may be unstable against one.", "The values with spin–orbit coupling rest on a further run, with no atom moved and the spins started along c. All the others leave it out. In our tests on six compounds, our DFT code and VASP differed by 0.01 eV per atom on average in the coupling's effect on the formation energy.", "The hull is built from a list of measured and predicted phases of these elements, in the same method. Most of those were relaxed by a learned potential and then loosely by DFT, which in a few left the potential's cell as it was.", "Without spin–orbit coupling, which lowers free atoms of Tl, Pb, Bi and Po, the cohesive energy is too high.", "A label such as Tl1 counts that element's sites, in the structure's order.", "Our list of phases has no other structure of this formula, so none was compared.", "r²SCAN leaves the 4f electron of trivalent Ce at the Fermi level, which can make an insulator a metal. A partly filled 4f shell has several states in r²SCAN, and a calculation can end in one that is up to 0.1 eV per atom above the lowest.", "r²SCAN+rVV10 can choose the wrong magnetic order, or give one to a crystal that really has none.", "The moment on Ce is the spin alone, without the orbital moment, which opposes the spin and is usually larger."], "caution": "Some of these results are doubtful; see the notes after them.", "values": {"formation_energy_eV_per_atom": -1.721, "energy_above_hull_meV_per_atom": 7, "cohesive_energy_eV_per_atom": 4.91, "band_gap_eV": 0.92, "density_g_per_cm3": 5.9, "volume_Å3_per_atom": 28.67, "magnetic_order": "ferromagnetic", "kind_of_order_is_decided_in_this_method": false, "net_moment_μB_per_formula_unit": 1.0, "formation_energy_with_spin_orbit_eV_per_atom": -1.682, "band_gap_with_spin_orbit_eV": 0.84, "dimensions_of_bonding": 3, "is_polar": false, "nearest_neighbours_Å": {"Ce–S": 2.87, "La–S": 2.89, "Tl–S": 3.25}, "neighbours": {"Tl1": "6 S at 3.27 Å [TlS₆ octahedron, angles 81 to 99°]", "Tl2": "6 S (4 at 3.25 and 2 at 3.26 Å) [TlS₆ octahedron, angles 81 to 99°]", "La": "6 S (2 at 2.89 and 4 at 2.90 Å) [LaS₆ octahedron, angles 85 to 95°]", "Ce": "6 S at 2.87 Å [CeS₆ octahedron, angles 86 to 94°]", "S1": "3 La at 2.89 Å and 3 Tl at 3.26 Å", "S2": "1 Ce at 2.87 Å, 2 La at 2.90 Å and 3 Tl (2 at 3.25 and 1 at 3.27 Å)"}, "lowest_mixture_of_other_formulas": [{"formula": "TlLa5S8", "space_group": "I-4", "share_of_atoms": 0.525, "formation_energy_eV_per_atom": -2.313, "structure_is_from": "the Materials Project"}, {"formula": "TlCeS2", "space_group": "R-3m", "share_of_atoms": 0.25, "formation_energy_eV_per_atom": -1.677, "structure_is_by_analogy": true}, {"formula": "Tl2S", "space_group": "P3", "share_of_atoms": 0.225, "formation_energy_eV_per_atom": -0.418, "structure_is_from": "the Materials Project"}], "energy_above_that_mixture_meV_per_atom": 7}, "structure": {"cell": {"a": 8.481, "c": 22.089}, "sites": [["Tl", "3a", 0, 0, 0], ["Tl", "9e", 0.5, 0, 0], ["La", "9d", 0.5, 0, 0.5], ["Ce", "3b", 0, 0, 0.5], ["S", "6c", 0, 0, 0.2362], ["S", "18h", 0.1653, 0.8347, 0.5692]], "relaxed_in": "r²SCAN+rVV10", "before_relaxation": {"source": "a calculated one from the Alexandria database", "space_group": "R-3m", "cell": {"a": 8.538, "c": 22.33}, "sites": [["Tl", "3a", 0, 0, 0], ["Tl", "9e", 0.5, 0, 0], ["La", "9d", 0.5, 0, 0.5], ["Ce", "3b", 0, 0, 0.5], ["S", "6c", 0, 0, 0.2348], ["S", "18h", 0.1648, 0.8352, 0.5679]]}}, "notes_on_the_results": {"notes": ["Another state ties with parallel spins, which are shown by convention.", "Through its 6 S, Tl1 shares edges with 6 Tl and 6 La, and corners with 6 Ce. Through its 6 S, Tl2 shares edges with 6 Tl, 4 La and 2 Ce, and corners with 6 La. Through its 6 S, La shares edges with 6 Tl, 4 La and 2 Ce, and corners with 6 Tl. Through its 6 S, Ce shares edges with 6 Tl and 6 La, and corners with 6 Tl.", "The formation energy is relative to hcp Tl, double hcp La, fcc Ce and orthorhombic S₈.", "The magnetic order is undecided, since the lowest states are too close to rank with confidence. The spins lie 8.5 Å or more apart and hardly couple, so they would be paramagnetic at all but the lowest temperatures.", "Whether the band gap is direct is left open, since the calculated cell is nearly 4 copies of a smaller one, whose bands it folds together.", "Beside the open 4f shell of trivalent Ce, the gap in r²SCAN+rVV10 usually opens at the 4f levels, and one of this size was typically a third of HSE06's in our tests."], "on_the_method": {"known_error": "On compounds with a large volume per atom in our tests, it missed measured formation enthalpies by 0.06 eV per atom and volumes by 1.7% on average. Its competing phases and elements may have used any of our builds. Put on one zero, their energies agreed within 0.13 meV per atom in nine of ten, but about one magnetic run in fifty ended in another state."}}, "run_times": {"relaxation_and_ground_state": ["The learned potential PET-MAD, first guess at the structure, which DFT may not use (16 atoms): 11 s on 4 vCPUs (AMD EPYC).", "Our DFT code, r²SCAN+rVV10 single point (16 atoms, 25 k-points, spin-polarised): 3.5 min on 4 vCPUs (Intel Xeon).", "Our DFT code, r²SCAN+rVV10 single point, 6 runs (spin-polarised): from 45 s (16 atoms, 50 k-points, light settings) to 14 min (32 atoms, 32 k-points, light settings) on 16 vCPUs (Intel Xeon), summing to 27 min.", "Our DFT code, r²SCAN+rVV10 relaxation, 4 runs (spin-polarised): from 1.8 min (16 atoms, 108 k-points, 2 steps) to 5.9 min (32 atoms, 49 k-points, 2 steps) on 16 vCPUs (Intel Xeon), summing to 16 min.", "Our DFT code, r²SCAN+rVV10 single point (16 atoms, 50 k-points, light settings): 20 s on 4 vCPUs (Intel Xeon).", "Our DFT code, r²SCAN+rVV10 single point with band energies, 7 runs (16 atoms, spin-polarised): from 80 s (3×3×3 k-mesh, bands at 15 k-points) to 4.4 min (98 k-points, bands at 22 k-points) on 16 vCPUs (Intel Xeon), summing to 24 min.", "Our DFT code, r²SCAN+rVV10+SOC single point with band energies (16 atoms, 3×3×3 k-mesh, bands at 15 k-points): 6.7 min on 16 vCPUs (Intel Xeon).", "Together these used 20 vCPU-hours."]}}